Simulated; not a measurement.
{"formula": "Ga3AlP4", "space_group": "P-43m", "property": "a dopant's or impurity's charge states, levels and formation energy", "of": {"defect": "interstitial Mg"}, "series": ["Guests between the atoms in Ga3AlP4 (P-43m)", "Mg between the atoms in different crystals"], "results": {"r²SCAN": {"method": {"name": "r²SCAN supercell at one k-point, searched from several starting structures in PBEsol, with more supplied afterwards, corrected for its size, and set against HSE06's band edges, with the energies of the states that are stable or nearly so from a larger supercell of 96 atoms", "program": "VASP 6.6.1 for the supercells and the alignment of the band edges, and our DFT code for the host's permittivities, gap in HSE06 and competing phases, with our own scripts for the search, the relaxations and the size correction", "known_error": "As it's run here, against 10 measured levels of interstitials (all in Si or Ge), this method was 0.08 eV off on average, or 7% of the gap (18% at worst), where guessing mid-gap is 27% off. Any that it didn't find in the gap (2) count as at its edge. That passed our mark. The tests of the method as it's run here weren't blind: the calculation, and our rules for which values count, were refined after results on those cases had been seen, though nothing was fitted to them. Formation energies were checked only for 8 interstitial 3d metals in Si, and were 0.43 eV (16%) from measured ones on average, and mostly too low.", "formation_energies": "They are VASP's, all raised by 0.02 eV, which is our DFT code's difference from it on single points at a charge of +2, each with its own elements. That is because VASP's PAW files here are lighter."}, "values": {"host_band_gap_in_HSE06_eV": 2.29, "stable_charges": [2, 0], "further_charges_may_be_stable": true, "transition_levels": [{"charges": "+2/0", "above_valence_band_eV": 1.64, "below_conduction_band_eV": 0.65}], "formation_energy_with_fermi_level_at_valence_band_top_eV": {"+2": -0.02, "+1": 2.22, "0": 3.26}, "formation_energy_with_fermi_level_in_mid_gap_eV": 2.27, "growth_for_these_energies": {"favours_the_defect": "most", "chemical_potentials_from_elements_at_0_K_eV": {"Mg": -0.67}, "in_equilibrium_with": ["elemental Ga", "solid GaP from the Materials Project", "solid Mg₃P₂ from the Materials Project"]}}, "bader_charges": {"method": "Bader's partition of r²SCAN's density in our DFT code, on VASP's structures and spins, in units of e. They are usually much smaller than formal charges.", "by_the_cell's_charge": {"+2": {"guest": 1.65, "nearest_neighbours": [{"element": "Ga", "count": 6, "mean_charge": 0.88, "in_the_perfect_crystal": 0.92}, {"element": "P", "count": 4, "mean_charge": -1.39, "in_the_perfect_crystal": -1.24}]}, "0": {"guest": 1.6, "nearest_neighbours": [{"element": "Ga", "count": 1, "mean_charge": 0.3, "in_the_perfect_crystal": 0.92}, {"element": "P", "count": 4, "mean_charge": -1.48, "in_the_perfect_crystal": -1.24}]}}}, "second_code": {"method": "Our DFT code repeated the stable states in r²SCAN as single points on VASP's structures and spins, with its own PAW files and its own energies of the elements. It then searched each for a lower electronic state, with the spin free and the atoms held. The structures, the band edges, any change in a larger supercell and any hydrogen-like estimate are taken from the first calculation, so those aren't checked.", "levels_above_valence_band": {"(+2/0)": {"VASP_eV": 1.64, "dft_eV": 1.64, "difference_as_percent_of_the_gap": 0.2}}, "formation_energy_from_the_elements_in_mid_gap": {"VASP_eV": 1.58, "dft_eV": 1.6, "difference_as_percent": 1.0}, "search_by_charge": {"+2": "It found no state more than 0.05 eV lower.", "0": "It found no state more than 0.05 eV lower."}}}, "HSE06": {"method": {"name": "HSE06 supercell at one k-point, with the atoms relaxed from where r²SCAN left them after a search in PBEsol, and from the structures that were supplied afterwards, and corrected for its size, with r²SCAN's changes of energy in a larger supercell of 96 atoms", "program": "Our DFT code, after the semilocal runs in VASP 6.6.1, with our own scripts for the search, the relaxations and the size correction", "known_error": "As it's run here, against 9 measured levels of interstitials (all in Si or Ge), this method was 0.13 eV off on average, or 12% of the gap (28% at worst), where guessing mid-gap is 26% off. Any that it didn't find in the gap (2) count as at its edge. That missed our pass mark, since it lacked over a fifth of the levels. It gave no value for 1 more. The tests of the method as it's run here weren't blind: the calculation, and our rules for which values count, were refined after results on those cases had been seen, though nothing was fitted to them."}, "values": {"host_band_gap_eV": 2.29, "stable_charges": [2, 0], "further_charges_may_be_stable": true, "transition_levels": [{"charges": "+2/0", "above_valence_band_eV": 1.65, "below_conduction_band_eV": 0.64}]}}, "DD-RSH-CAM": {"method": {"name": "DD-RSH-CAM supercell at one k-point, with the atoms relaxed from where r²SCAN left them after a search in PBEsol, and from the structures that were supplied afterwards, and corrected for its size, with r²SCAN's changes of energy in a larger supercell of 96 atoms", "program": "Our DFT code, after the semilocal runs in VASP 6.6.1, with our own scripts for the search, the relaxations and the size correction", "known_error": "As it's run here, against 9 measured levels of interstitials (all in Si or Ge), this method was 0.23 eV off on average, or 20% of the gap (54% at worst), and mostly too high, where guessing mid-gap is 26% off. Any that it didn't find in the gap (2) count as at its edge. That missed our pass mark, since it lacked over a fifth of the levels. It gave no value for 1 more. The tests of the method as it's run here weren't blind: the calculation, and our rules for which values count, were refined after results on those cases had been seen, though nothing was fitted to them."}, "values": {"host_band_gap_eV": 2.37, "stable_charges": [2, 0], "further_charges_may_be_stable": true, "transition_levels": [{"charges": "+2/0", "above_valence_band_eV": 1.75, "below_conduction_band_eV": 0.63}]}}}, "formation_energy_from_the_elements_in_mid_gap": {"about": "The guest comes from its element at 0 K, and any atom that it replaces returns to its own, so no compound limits their chemical potentials. The Fermi level is in the middle of HSE06's gap, and each method has its own lowest charge there. The elements have r²SCAN's structures and magnetic orders in each method, but for weak moments and moves worth under 0.05 eV, and any change that r²SCAN found in a larger supercell is added in each. Unless it's noted otherwise, the r²SCAN and rev-vdW-DF2 values are VASP's, shifted by our DFT code's difference from it on single points in r²SCAN. The HSE06 value comes from the same code and supercells as its levels, with no dispersion forces. The rev-vdW-DF2 value comes from single points in VASP on r²SCAN's structures and spins, at each charge within 0.5 eV of the lowest in r²SCAN. HSE06's and rev-vdW-DF2's formation energies haven't been checked against measurements.", "r²SCAN": {"program": "VASP, shifted towards our DFT code", "charge": 2, "energy_eV": 1.6}, "HSE06": {"program": "our DFT code", "charge": 2, "energy_eV": 1.66, "by_charge_with_fermi_level_at_valence_band_top_eV": {"+2": -0.63, "0": 2.67}}, "rev-vdW-DF2": {"program": "VASP, shifted towards our DFT code", "charge": 2, "energy_eV": 1.7}, "agreement": {"on_the_sign": "they agree", "spread_eV": 0.1, "spread_as_percent_of_the_mean_size": 6}}, "explaining_quantities": {"about": "These are for the first supercell, and the charges that came out stable, except those whose energy is only an estimate. Each functional relaxes from the last one's structure, and stops once it's predicted to gain under 8 meV more (16 in r²SCAN, after its first step), so distances may be a few hundredths of an Å off its own minimum, or still the last one's. One k-point can split bonds that should be equal, by as much as 6% for a soft centre in a narrow gap, and so a splitting of that size doesn't show a real distortion. A guest's move off its site may be false too. Orbitals are Kohn–Sham ones at the supercell's one k-point, which misses the band edges, and count from that functional's own valence-band top with no correction for the cell's charge, so they aren't transition levels. The nearest atoms needn't all be bonded.", "host_band_edges_on_r²SCAN's_structure_with_the_mean_potentials_aligned": {"r²SCAN": {"valence_band_top_eV": 0.0, "conduction_band_bottom_eV": 1.89}, "HSE06": {"valence_band_top_eV": -0.26, "conduction_band_bottom_eV": 2.03}}, "host_static_permittivity_in_r²SCAN_principal_values": [10.9, 10.9, 10.9], "r²SCAN": {"moments_and_shares": "within VASP's atomic spheres", "by_charge": {"+2": {"no_atom_moved_in_this_functional": true, "nearest_atoms_Å": {"P": [2.43, 2.43, 2.43, 2.43], "Ga": [2.85, 2.86, 2.86, 2.86, 2.86, 2.86]}, "largest_move_of_a_host_atom_Å": 0.14, "the_cell's_moment_μB": 0, "highest_filled_orbital": {"percent_on_the_guest": 0}, "lowest_empty_orbital": {"eV": 1.87, "percent_on_the_guest": 4}}, "0": {"nearest_atoms_Å": {"P": [2.36, 2.56, 2.61, 2.61], "Ga": [2.55]}, "largest_move_of_a_host_atom_Å": 2.2, "the_cell's_moment_μB": 0, "highest_filled_orbital": {"eV": 0.56, "percent_on_the_guest": 1}, "lowest_empty_orbital": {"eV": 2.11, "percent_on_the_guest": 1}}}}, "HSE06": {"moments_and_shares": "Hirshfeld's and Voronoi's, in our DFT code", "by_charge": {"+2": {"no_atom_moved_in_this_functional": true, "nearest_atoms_Å": {"P": [2.43, 2.43, 2.43, 2.43], "Ga": [2.85, 2.86, 2.86, 2.86, 2.86, 2.86]}, "largest_move_of_a_host_atom_Å": 0.14, "the_cell's_moment_μB": 0, "highest_filled_orbital": {"eV": -0.78, "percent_on_the_guest": 0}, "lowest_empty_orbital": {"eV": 2.29, "percent_on_the_guest": 4}}, "0": {"nearest_atoms_Å": {"P": [2.36, 2.56, 2.61, 2.61], "Ga": [2.56]}, "largest_move_of_a_host_atom_Å": 2.2, "the_cell's_moment_μB": 0, "highest_filled_orbital": {"eV": 0.67, "percent_on_the_guest": 3}, "lowest_empty_orbital": {"eV": 2.52, "percent_on_the_guest": 2}}}}, "DD-RSH-CAM": {"moments_and_shares": "Hirshfeld's and Voronoi's, in our DFT code", "by_charge": {"+2": {"nearest_atoms_Å": {"P": [2.42, 2.42, 2.42, 2.42], "Ga": [2.86, 2.86, 2.86, 2.87, 2.87, 2.87]}, "largest_move_of_a_host_atom_Å": 0.14, "the_cell's_moment_μB": 0, "highest_filled_orbital": {"eV": -0.77, "percent_on_the_guest": 0}, "lowest_empty_orbital": {"eV": 2.41, "percent_on_the_guest": 4}}, "0": {"nearest_atoms_Å": {"P": [2.35, 2.55, 2.6, 2.6], "Ga": [2.57]}, "largest_move_of_a_host_atom_Å": 2.2, "the_cell's_moment_μB": 0, "highest_filled_orbital": {"percent_on_the_guest": 3}, "lowest_empty_orbital": {"eV": 2.63, "percent_on_the_guest": 2}}}}}, "structure": {"host": {"relaxed_in": "r²SCAN", "relaxed_by": "our DFT code", "cell": {"a": 5.459}, "sites": [["Ga", "3c", 0, 0.5, 0.5], ["Al", "1a", 0, 0, 0], ["P", "4e", 0.25, 0.25, 0.25]], "starting_structure": "an ordered model of a disordered alloy, made by putting other elements into a structure from the Materials Project or the Crystallography Open Database and relaxing it with the learned potential PET-OMat"}, "defect_in_r²SCAN": {"supercell_vectors_Å": [[-5.459, -5.459, 5.459], [-5.459, 5.459, 5.459], [-5.459, 0.0, -10.919]], "the_16_nearest_atoms_from_the_guest_by_charge_Å": {"+2": [["P", -1.41, -1.4, -1.4], ["P", -1.41, 1.4, 1.4], ["P", 1.41, 1.4, -1.4], ["P", 1.41, -1.4, 1.4], ["Ga", 0.0, -2.85, 0.0], ["Ga", 0.0, 2.86, 0.0], ["Ga", 0.0, 0.0, -2.86], ["Ga", 0.0, 0.0, 2.86], ["Ga", 2.86, 0.0, 0.01], ["Ga", -2.86, 0.0, 0.0], ["P", -1.39, 4.11, -1.39], ["P", 1.39, 4.11, 1.39], ["P", -1.39, 1.38, -4.12], ["P", 1.39, 1.38, 4.12], ["P", -1.37, -1.38, 4.13], ["P", 1.37, -1.39, -4.13]], "0": [["P", -1.34, 1.4, -1.36], ["Ga", 1.56, -1.43, 1.42], ["P", -1.2, -1.62, 1.58], ["P", 1.66, 1.22, 1.61], ["P", 1.65, -1.63, -1.2], ["Ga", -2.56, -0.15, -2.58], ["Ga", -2.58, 2.61, 0.19], ["Al", 0.2, 2.61, -2.59], ["Ga", -2.55, -0.24, 2.88], ["Al", 0.22, -2.94, -2.52], ["Al", 0.25, 2.56, 2.91], ["Ga", -2.53, -2.95, 0.21], ["Ga", 2.96, -0.21, -2.52], ["Ga", 2.97, 2.57, 0.21], ["Al", 0.17, -2.98, 2.98], ["P", -3.86, -1.53, -1.16]]}}}, "notes": {"on all the methods": ["Charges from +2 to 0 were calculated, in a supercell of 48 atoms whose images lie 9.5 Å apart. There, at one mean-value k-point, away from Γ, VASP relaxed 93 defect structures with PBEsol, and then, with r²SCAN, the best at each charge that the defect held. A relaxation stops, often at its first step in the second functional, once it is predicted to gain under 4 meV more in the first or 8 meV in the second (16 after its first step), and that gain is counted. One that runs out of steps may have up to 50 meV left. The size correction (after Kumagai and Oba) uses a static permittivity of 10.9. Of the structures in PBEsol, 72 began from random places, at charges of +2, +1 and 0, and 24 of these came to no usable end. An earlier best structure at each such charge was also relaxed further in PBEsol, towards a tolerance of 0.2 meV. Where PBEsol left other forms near the best there, the lowest few were relaxed in r²SCAN too. Last, two in PBEsol began from the best structure of a nearby charge. That stage, with its finds carried to nearby charges, lowered the first supercell's own state by 0.49 eV at 0. After all that, one more structure was supplied, since other runs of ours suggested a lower state or a further stable charge. At 0 there was one that we had reached by relaxations, at this charge or others, from a starting structure with the guest in a host atom's place and that atom beside it. That one was relaxed in r²SCAN in the first supercell and, if it was sound there, in the larger one, which decides. That lowered r²SCAN's own state by 0.29 eV at 0. Each form that we had reached so was also tried in PBEsol at any nearby charge where it seemed promising, and only the best were supplied.", "No run was made at a negative charge, since the search stops where PBEsol shows no level of the defect's own for more electrons, so such a state isn't ruled out.", "But for what was supplied, only its likeliest places and some random ones were calculated, so a lower one may have been missed.", "A guest that takes a host atom's site, and leaves that atom between the others, can count as this defect too, but the search often misses such forms. The values aren't compared with those of the two as separate defects, which may cost less.", "At a charge of 0 it has in effect taken one Ga's site in the first supercell, so the atom without a site is the host's.", "Only the nearest neighbours are listed, so longer bonds may be left out.", "Every value leaves out spin–orbit coupling, which in r²SCAN narrows the host's gap by 0.02 eV (1%).", "The host was relaxed with its symmetry kept. On a coarser k-mesh that both codes took, VASP's gap with the supercell's PAW files differs from our DFT code's in HSE06 by +0.000 eV (+0.0%), and in DD-RSH-CAM by +0.007 eV (+0.3%).", "DD-RSH-CAM's share of exact exchange comes from the electronic permittivity in r²SCAN, and wasn't made self-consistent. Fitted to the screening in the random-phase approximation on r²SCAN's bands, its inverse range is 1.25 Å⁻¹.", "The search can still miss a lower structure. In 91 settled defects of a random sample, twelve further random starting structures at each charge that they held lowered the least energy at some Fermi level by over 0.1 eV in 11, in r²SCAN's first supercell. The median of those falls was 0.4 eV (17% of the gap), and the largest 1.9 eV. Counting unstable charges too, 27 of 424 states fell by over 0.1 eV. This record's search had one more round than was tested there, and how often that still misses a structure wasn't measured.", "At a charge of 0, the search's last stage replaced its earlier state, for a gain of under 0.5 eV. That earlier state could still be the lower in a larger supercell or a hybrid.", "To scale any error here, 0.1 eV is 4.4% of this crystal's gap in HSE06. The tests and other runs of ours that the methods' notes cite mostly used earlier builds of the programs."], "on r²SCAN": ["Aligned by the mean electrostatic potential, HSE06's valence-band top lies 0.26 eV below r²SCAN's, and its conduction-band bottom 0.14 eV above r²SCAN's, whose gap is 1.89 eV with the supercell's settings. Unless it is said below, a deep level stays put while those edges move, so its depth changes by that edge's shift.", "With r²SCAN, VASP also relaxed the states that are stable or nearly so in a larger supercell, of 96 atoms whose images lie 13.4 Å apart, and corrected them likewise. That changed their energies by −0.03 eV at +2, +0.13 eV at +1 and −0.07 eV at 0. The results include those changes, while the structures are the first cell's. Any other charge takes the change of the nearest one that was repeated. Counting from the valence-band top, the first cell alone gave (+2/0) at 1.65 eV.", "The level (+2/0) takes more than one electron at once (negative U), and there the charge +1 lies 0.60 eV higher.", "At a charge of +2, it has 4 P at 2.43 Å and 6 Ga at 2.86 Å. At a charge of 0, it has 4 P at 2.36 to 2.61 Å and 1 Ga at 2.55 Å, and one Ga atom has moved 2.2 Å away from it.", "These energies put the crystal 3 meV per atom above its competing phases of other formulas, which is within the functional's error, so it is taken as level with them, which narrows the chemical potentials' range or fixes them. From its element at 0 K, whatever else that would form, it costs 0.67 eV less.", "With the Fermi level less than 0.01 eV above the valence-band top its energy is below zero, so it would form until it had pushed the Fermi level back.", "The chemical potentials rest on energies at 0 K in r²SCAN, by our DFT code, of the elements, the host and any competing phases, each relaxed within its symmetry and searched for lower magnetic states in small cells. Those phases were picked from lists of known and predicted crystals by earlier calculations and learned potentials' estimates, so one may have been missed. Unmeasured cells that seem to be only the host with a little of the guest weren't counted."], "on HSE06": ["Our DFT code then relaxed the perfect cell and four of the defect's structures in HSE06, on the same lattice. The perfect cell's atoms hardly moved. The valence-band top and the gap of 2.29 eV are HSE06's by our DFT code for the crystal's own cell, whose atoms were relaxed likewise, but on a k-mesh and with its symmetry kept. That hardly changed the gap.", "At each structure's end our DFT code searched for a lower electronic state, with the net spin free. The atoms were held in that search, so it can miss a state that is lower only once they have moved. For the states that count it found none more than 0.03 eV lower.", "Last, this hybrid relaxed the defect straight from each supplied structure. At 0 that gave the state that counts, whose gain on relaxing is from there.", "With r²SCAN, VASP also relaxed the states that are stable or nearly so in a larger supercell, of 96 atoms whose images lie 13.4 Å apart, and corrected them likewise. That changed their energies by −0.03 eV at +2, +0.13 eV at +1 and −0.07 eV at 0. HSE06 wasn't run in that cell, and its energies at those charges are given the same changes. Any other charge takes the change of the nearest one that was repeated.", "As the Fermi level rises through the gap, the defect's charge goes from +2 to 0. (+2/0) lies 1.65 eV above the valence-band top and 0.64 eV below the conduction-band bottom. It takes more than one electron at once (negative U), and there the charge +1 lies 0.46 eV higher. No negative state was found to be stable in the gap.", "Counting from the valence-band top, the study from r²SCAN's energies, in the same gap, has (+2/0) at 1.64 eV.", "At a charge of +2, it has 4 P at 2.43 Å and 6 Ga at 2.86 Å. At a charge of 0, it has 4 P at 2.36 to 2.61 Å and 1 Ga at 2.56 Å, and one Ga atom has moved 2.2 Å away from it.", "The defect's own relaxation in HSE06 gained 0.00 eV at +2, 0.00 eV at +1 and 0.01 eV at 0.", "The following capture's numbers are only for information, and aren't settled, since one of its two states isn't counted as stable. At a charge of 0 the defect can capture a hole from the valence-band top, which frees 1.19 eV. The atoms then rearrange, by 21.0 amu^½ Å in mass-weighted distance, and give 0.73 eV to phonons, so the emission peaks at 0.46 eV. An atom moves by 1.5 Å or more, even to the nearest copy of the final structure. Any error in HSE06's gap passes into these energies. So this capture's relaxation may include a step from one well to another, which one pair of parabolas doesn't describe, and no phonon energy, Huang–Rhys factor, barrier or width is given. This capture is at the level (+1/0), 1.19 eV above the valence-band top and 1.10 eV below the conduction-band bottom. That isn't among the levels above, since the state at a charge of +1 misses being stable by 0.46 eV where it comes nearest. In that state, with one unpaired electron, it has 3 Ga at 2.61 Å, 1 Al at 2.65 Å and 6 P at 2.66 to 2.74 Å. The guest has a host atom's site at a charge of 0 but not at +1, so the zero-phonon line and any relaxation energy include that rearrangement, which a capture may not bring about."], "on DD-RSH-CAM": ["Our DFT code then relaxed the perfect cell and four of the defect's structures in DD-RSH-CAM, on the same lattice. The perfect cell's atoms moved by up to 0.01 Å, which gained 0.01 eV, and the defect's structures were given the same moves beforehand. The valence-band top and the gap of 2.38 eV are DD-RSH-CAM's by our DFT code for the crystal's own cell, whose atoms were relaxed likewise, but on a k-mesh and with its symmetry kept. That widened the gap by 0.01 eV. DD-RSH-CAM's share of exact exchange falls from 100% at short range to 11% at long range, which is the inverse of the crystal's electronic permittivity, and is half way between at 0.4 Å.", "At each structure's end our DFT code searched for a lower electronic state, with the net spin free. The atoms were held in that search, so it can miss a state that is lower only once they have moved. For the states that count it found none more than 0.03 eV lower.", "Last, this hybrid relaxed the defect straight from each supplied structure. At 0 that gave the state that counts, whose gain on relaxing is from there.", "With r²SCAN, VASP also relaxed the states that are stable or nearly so in a larger supercell, of 96 atoms whose images lie 13.4 Å apart, and corrected them likewise. That changed their energies by −0.03 eV at +2, +0.13 eV at +1 and −0.07 eV at 0. DD-RSH-CAM wasn't run in that cell, and its energies at those charges are given the same changes. Any other charge takes the change of the nearest one that was repeated.", "As the Fermi level rises through the gap, the defect's charge goes from +2 to 0. (+2/0) lies 1.75 eV above the valence-band top and 0.63 eV below the conduction-band bottom. It takes more than one electron at once (negative U), and there the charge +1 lies 0.39 eV higher. No negative state was found to be stable in the gap.", "Counting from the valence-band top, the study from r²SCAN's energies, in HSE06's gap of 2.3 eV, has (+2/0) at 1.64 eV. That puts (+2/0) 0.65 eV below HSE06's conduction-band bottom.", "At a charge of +2, it has 4 P at 2.42 Å and 6 Ga at 2.87 Å. At a charge of 0, it has 4 P at 2.35 to 2.60 Å and 1 Ga at 2.57 Å, and one Ga atom has moved 2.2 Å away from it.", "The defect's own relaxation in DD-RSH-CAM gained 0.01 eV at +2, 0.01 eV at +1 and 0.02 eV at 0.", "The following capture's numbers are only for information, and aren't settled, since one of its two states isn't counted as stable. At a charge of 0 the defect can capture a hole from the valence-band top, which frees 1.36 eV. Its luminescence isn't settled, since a carrier has a wide orbital, which in so small a cell gains too much by exchange with itself, so these numbers are only for information. The atoms then rearrange, by 21.1 amu^½ Å in mass-weighted distance, and give 0.75 eV to phonons, so the emission peaks at 0.61 eV. An atom moves by 1.5 Å or more, even to the nearest copy of the final structure. Any error in DD-RSH-CAM's gap passes into these energies. So this capture's relaxation may include a step from one well to another, which one pair of parabolas doesn't describe, and no phonon energy, Huang–Rhys factor, barrier or width is given. This capture is at the level (+1/0), 1.36 eV above the valence-band top and 1.02 eV below the conduction-band bottom. That isn't among the levels above, since the state at a charge of +1 misses being stable by 0.39 eV where it comes nearest. In that state, with one unpaired electron, it has 3 Ga at 2.61 Å, 1 Al at 2.65 Å and 6 P at 2.66 to 2.73 Å. The guest has a host atom's site at a charge of 0 but not at +1, so the zero-phonon line and any relaxation energy include that rearrangement, which a capture may not bring about."]}, "run_times": ["HSE06 single point, with a search for lower states, in our DFT code (48 atoms): 96 s on 8 vCPUs (AMD EPYC).", "HSE06 relaxation, with a search for lower states, in our DFT code, 4 runs (48 to 49 atoms): 35 to 363 s each on 8 vCPUs (AMD EPYC, Intel Xeon).", "HSE06 band edges of the host in our DFT code (8 atoms): 6 s on 16 vCPUs (AMD EPYC).", "HSE06 relaxation of the host's own cell in our DFT code (8 atoms): 9 s on 8 vCPUs (AMD EPYC).", "HSE06 band edges of the host in our DFT code (8 atoms): 7 s on 8 vCPUs (AMD EPYC).", "DD-RSH-CAM single point, with a search for lower states, in our DFT code (48 atoms): 88 s on 8 vCPUs (AMD EPYC).", "DD-RSH-CAM relaxation, with a search for lower states, in our DFT code, 4 runs (48 to 49 atoms): 55 to 471 s each on 8 vCPUs (AMD EPYC, Intel Xeon).", "DD-RSH-CAM band edges of the host in our DFT code (8 atoms): 7 s on 16 vCPUs (AMD EPYC).", "DD-RSH-CAM relaxation of the host's own cell in our DFT code (8 atoms): 35 s on 8 vCPUs (Intel Xeon).", "DD-RSH-CAM band edges of the host in our DFT code (8 atoms): 15 s on 8 vCPUs (AMD EPYC).", "HSE06 relaxation, with a search for lower states, in our DFT code, 2 runs (49 atoms): 13 to 14 s each on one H100.", "HSE06 single point, with a search for lower states, in our DFT code (49 atoms): 12 s on one H100.", "DD-RSH-CAM relaxation, with a search for lower states, in our DFT code, 2 runs (49 atoms): 17 to 18 s each on one H100.", "DD-RSH-CAM single point, with a search for lower states, in our DFT code (49 atoms): 15 s on one H100.", "HSE06 single point of a reference in our DFT code (2 atoms): 17 s on 8 vCPUs (AMD EPYC).", "r²SCAN single point, with a search for lower states, in our DFT code, 3 runs (48 to 49 atoms): 22 to 35 s each on 8 vCPUs (AMD EPYC, AMD EPYC 9755, Intel Xeon).", "r²SCAN single point of a reference in our DFT code (2 atoms): 6 s on 8 vCPUs (Intel Xeon)."]}